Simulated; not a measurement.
{"series": "Ions by the loss of O from MO2Cl2, in the gas", "what_changes": "the central atom, M", "about": "These values are gathered from the members' own records, and the series may have further members that aren't given here. A pair of members is compared in the methods that have both. The methods disagree on it if two put it in opposite orders, each by more than any stated margin, and it's otherwise too close to tell if one is within that margin. Signs are counted likewise. A percentage is null where the mean size is within the margin. Agreement between methods doesn't show that they're right.", "quantities": [{"quantity": "the threshold at 0 K of dissociative attachment, with the electron on what is lost, in eV", "methods_and_checks": ["A threshold is the least energy that an electron has to bring for the parts at rest, with no barrier or resonance calculated, and a negative one means that the step gives out energy. Single points in PySCF, in a triple-zeta basis with diffuse functions (quadruple zeta for CCSD(T)), on ωB97X-D3(BJ) structures, with a shared spin–orbit shift and, unless the value is vertical, zero-point energy. A member may never have been made. Each ion has the lowest form that any start reached. Other isomers weren't searched for, and may lie lower. Thresholds of attachment aren't checked against measurements."], "members": [{"member": "e⁻ + CrO2Cl2 → CrOCl2 + O⁻", "note": "ωB97M-V is 1.18 eV from CCSD(T) for this value, so the main value is unsure. CCSD(T) is unsure, since its triples move it by 1.69 eV for this value. Its own record has more doubts.", "ωB97M-V": 1.89, "PBE0-D3(BJ)": 2.17, "r²SCAN-D4": 3.19, "B2GP-PLYP-D3(BJ)": 4.6, "CCSD(T)": 3.07}, {"member": "e⁻ + MoO2Cl2 → MoOCl2 + O⁻", "note": "ωB97M-V is 0.50 eV from CCSD(T) for this value, so the main value is unsure. CCSD(T) is unsure, since its triples move it by 0.69 eV for this value.", "ωB97M-V": 4.28, "PBE0-D3(BJ)": 4.49, "r²SCAN-D4": 4.91, "B2GP-PLYP-D3(BJ)": 5.03, "CCSD(T)": 4.78}, {"member": "e⁻ + WO2Cl2 → WOCl2 + O⁻", "note": "The singlet of WOCl2 lies too close to its triplet to be sure of its spin.", "ωB97M-V": 5.38, "PBE0-D3(BJ)": 5.53, "r²SCAN-D4": 5.84, "B2GP-PLYP-D3(BJ)": 5.95, "CCSD(T)": 5.71}, {"member": "e⁻ + ReO2Cl2 → ReOCl2 + O⁻", "ωB97M-V": 3.96, "PBE0-D3(BJ)": 4.27, "r²SCAN-D4": 4.57, "B2GP-PLYP-D3(BJ)": 4.48, "CCSD(T)": 4.27}, {"member": "e⁻ + RuO2Cl2 → RuOCl2 + O⁻", "note": "The methods disagree on the spin of RuOCl2: the triplet is lower in r²SCAN-D4, by up to 0.03 eV. The relaxed RuOCl2 is taken as the singlet in every method. ωB97M-V is 0.62 eV from CCSD(T) for this value, so the main value is unsure. Its own record has more doubts.", "ωB97M-V": 1.91, "PBE0-D3(BJ)": 2.24, "r²SCAN-D4": 2.75, "B2GP-PLYP-D3(BJ)": 2.77, "CCSD(T)": 2.53}, {"member": "e⁻ + OsO2Cl2 → OsOCl2 + O⁻", "ωB97M-V": 3.01, "PBE0-D3(BJ)": 3.29, "r²SCAN-D4": 3.66, "B2GP-PLYP-D3(BJ)": 3.57, "CCSD(T)": 3.35}, {"member": "e⁻ + IrO2Cl2 → IrOCl2 + O⁻", "note": "ωB97M-V is 0.37 eV from CCSD(T) for this value, so the main value is unsure. In the reference determinant of B2GP-PLYP-D3(BJ), IrO2Cl2 is a mixture of spins (⟨S²⟩ is 0.96, against 0.75 for a pure doublet), which makes B2GP-PLYP-D3(BJ) less sure.", "ωB97M-V": 1.42, "PBE0-D3(BJ)": 1.73, "r²SCAN-D4": 2.15, "B2GP-PLYP-D3(BJ)": 1.69, "CCSD(T)": 1.79}, {"member": "e⁻ + SO2Cl2 → SOCl2 + O⁻", "ωB97M-V": 2.49, "PBE0-D3(BJ)": 2.61, "r²SCAN-D4": 2.6, "B2GP-PLYP-D3(BJ)": 2.52, "CCSD(T)": 2.6}, {"member": "e⁻ + SeO2Cl2 → SeOCl2 + O⁻", "ωB97M-V": 0.66, "PBE0-D3(BJ)": 0.79, "r²SCAN-D4": 0.81, "B2GP-PLYP-D3(BJ)": 0.76, "CCSD(T)": 0.9}, {"member": "e⁻ + TeO2Cl2 → TeOCl2 + O⁻", "ωB97M-V": 0.43, "PBE0-D3(BJ)": 0.53, "r²SCAN-D4": 0.61, "B2GP-PLYP-D3(BJ)": 0.54, "CCSD(T)": 0.73}], "agreement": {"margin": 0.05, "all methods": {"on_each_member's_sign": {"agree": 10, "disagree": 0}, "on_each_pair's_order": {"agree": 40, "disagree": 5}}, "PBE0-D3(BJ) against ωB97M-V": {"on_each_member's_sign": {"agree": 10, "disagree": 0}, "on_each_pair's_order": {"agree": 44, "disagree": 0, "too_close_to_tell": 1}, "mean_difference": 0.222, "mean_absolute_difference_as_percent_of_the_mean_size": 8.7, "mean_absolute_difference_in_changes_between_members_as_percent_of_their_mean_size": 5.5}, "r²SCAN-D4 against ωB97M-V": {"on_each_member's_sign": {"agree": 10, "disagree": 0}, "on_each_pair's_order": {"agree": 42, "disagree": 2, "too_close_to_tell": 1}, "mean_difference": 0.566, "mean_absolute_difference_as_percent_of_the_mean_size": 22.3, "mean_absolute_difference_in_changes_between_members_as_percent_of_their_mean_size": 21.8}, "B2GP-PLYP-D3(BJ) against ωB97M-V": {"on_each_member's_sign": {"agree": 10, "disagree": 0}, "on_each_pair's_order": {"agree": 40, "disagree": 4, "too_close_to_tell": 1}, "mean_difference": 0.648, "mean_absolute_difference_as_percent_of_the_mean_size": 25.5, "mean_absolute_difference_in_changes_between_members_as_percent_of_their_mean_size": 38.8}, "CCSD(T) against ωB97M-V": {"on_each_member's_sign": {"agree": 10, "disagree": 0}, "on_each_pair's_order": {"agree": 43, "disagree": 1, "too_close_to_tell": 1}, "mean_difference": 0.43, "mean_absolute_difference_as_percent_of_the_mean_size": 16.9, "mean_absolute_difference_in_changes_between_members_as_percent_of_their_mean_size": 15.6}}}, {"quantity": "the threshold at 0 K of dissociative ionisation, in eV", "methods_and_checks": ["A threshold is the least energy that an electron has to bring for the parts at rest, with no barrier or resonance calculated, and a negative one means that the step gives out energy. Single points in PySCF, in a triple-zeta basis with diffuse functions (quadruple zeta for CCSD(T)), on ωB97X-D3(BJ) structures, with a shared spin–orbit shift and, unless the value is vertical, zero-point energy. A member may never have been made. Each ion has the lowest form that any start reached. Other isomers weren't searched for, and may lie lower. The check that follows covers only the members that are marked as within it. On 16 measured thresholds of dissociative ionisation (of halomethanes, three hydrides and three carbonyls), ωB97M-V is off by a mean of 0.25 eV (2.1%), which passes the limit of 3% that was set beforehand, as do its trends."], "members": [{"member": "e⁻ + CrO2Cl2 → CrOCl2⁺ + O + 2 e⁻", "note": "ωB97M-V is 0.78 eV from CCSD(T) for this value, so the main value is unsure. CCSD(T) is unsure, since its triples move it by 1.19 eV for this value. Its own record has more doubts.", "ωB97M-V": 14.07, "PBE0-D3(BJ)": 14.1, "r²SCAN-D4": 14.72, "B2GP-PLYP-D3(BJ)": 16.76, "CCSD(T)": 14.86}, {"member": "e⁻ + MoO2Cl2 → MoOCl2⁺ + O + 2 e⁻", "ωB97M-V": 15.09, "PBE0-D3(BJ)": 15.06, "r²SCAN-D4": 15.37, "B2GP-PLYP-D3(BJ)": 15.42, "CCSD(T)": 15.37}, {"member": "e⁻ + WO2Cl2 → WOCl2⁺ + O + 2 e⁻", "ωB97M-V": 15.64, "PBE0-D3(BJ)": 15.61, "r²SCAN-D4": 15.87, "B2GP-PLYP-D3(BJ)": 15.88, "CCSD(T)": 15.79}, {"member": "e⁻ + ReO2Cl2 → ReOCl2⁺ + O + 2 e⁻", "note": "The methods disagree on the spin of ReOCl2⁺: the singlet is lower in B2GP-PLYP-D3(BJ), by up to 0.06 eV. The relaxed ReOCl2⁺ is taken as the triplet in every method.", "ωB97M-V": 14.61, "PBE0-D3(BJ)": 14.58, "r²SCAN-D4": 14.9, "B2GP-PLYP-D3(BJ)": 14.96, "CCSD(T)": 14.75}, {"member": "e⁻ + RuO2Cl2 → RuOCl2⁺ + O + 2 e⁻", "note": "In the reference determinant of B2GP-PLYP-D3(BJ), RuOCl2⁺ is a mixture of spins (⟨S²⟩ is 0.97, against 0.75 for a pure doublet), which makes B2GP-PLYP-D3(BJ) less sure.", "ωB97M-V": 13.37, "PBE0-D3(BJ)": 13.36, "r²SCAN-D4": 13.7, "B2GP-PLYP-D3(BJ)": 14.12, "CCSD(T)": 13.69}, {"member": "e⁻ + OsO2Cl2 → OsOCl2⁺ + O + 2 e⁻", "ωB97M-V": 13.74, "PBE0-D3(BJ)": 13.73, "r²SCAN-D4": 13.97, "B2GP-PLYP-D3(BJ)": 14.04, "CCSD(T)": 13.93}, {"member": "e⁻ + IrO2Cl2 → IrOCl2⁺ + O + 2 e⁻", "note": "In the reference determinant of B2GP-PLYP-D3(BJ), IrO2Cl2 is a mixture of spins (⟨S²⟩ is 0.96, against 0.75 for a pure doublet), which makes B2GP-PLYP-D3(BJ) less sure.", "ωB97M-V": 12.71, "PBE0-D3(BJ)": 12.77, "r²SCAN-D4": 13.11, "B2GP-PLYP-D3(BJ)": 12.52, "CCSD(T)": 12.77}, {"member": "e⁻ + SO2Cl2 → SOCl2⁺ + O + 2 e⁻", "ωB97M-V": 14.68, "PBE0-D3(BJ)": 14.57, "r²SCAN-D4": 14.63, "B2GP-PLYP-D3(BJ)": 14.65, "CCSD(T)": 14.76}, {"member": "e⁻ + SeO2Cl2 → SeOCl2⁺ + O + 2 e⁻", "ωB97M-V": 12.86, "PBE0-D3(BJ)": 12.87, "r²SCAN-D4": 13.06, "B2GP-PLYP-D3(BJ)": 13.1, "CCSD(T)": 13.21}, {"member": "e⁻ + TeO2Cl2 → TeOCl2⁺ + O + 2 e⁻", "note": "ωB97M-V is 0.43 eV from CCSD(T) for this value, so the main value is unsure.", "ωB97M-V": 12.1, "PBE0-D3(BJ)": 12.07, "r²SCAN-D4": 12.33, "B2GP-PLYP-D3(BJ)": 12.33, "CCSD(T)": 12.53}], "agreement": {"margin": 0.05, "all methods": {"on_each_member's_sign": {"agree": 10, "disagree": 0}, "on_each_pair's_order": {"agree": 38, "disagree": 6, "too_close_to_tell": 1}}, "PBE0-D3(BJ) against ωB97M-V": {"on_each_member's_sign": {"agree": 10, "disagree": 0}, "on_each_pair's_order": {"agree": 44, "disagree": 0, "too_close_to_tell": 1}, "mean_difference": -0.015, "mean_absolute_difference_as_percent_of_the_mean_size": 0.3, "mean_absolute_difference_in_changes_between_members_as_percent_of_their_mean_size": 3.6}, "r²SCAN-D4 against ωB97M-V": {"on_each_member's_sign": {"agree": 10, "disagree": 0}, "on_each_pair's_order": {"agree": 42, "disagree": 2, "too_close_to_tell": 1}, "mean_difference": 0.279, "mean_absolute_difference_as_percent_of_the_mean_size": 2.1, "mean_absolute_difference_in_changes_between_members_as_percent_of_their_mean_size": 13.7}, "B2GP-PLYP-D3(BJ) against ωB97M-V": {"on_each_member's_sign": {"agree": 10, "disagree": 0}, "on_each_pair's_order": {"agree": 39, "disagree": 6}, "mean_difference": 0.491, "mean_absolute_difference_as_percent_of_the_mean_size": 3.9, "mean_absolute_difference_in_changes_between_members_as_percent_of_their_mean_size": 52.4}, "CCSD(T) against ωB97M-V": {"on_each_member's_sign": {"agree": 10, "disagree": 0}, "on_each_pair's_order": {"agree": 42, "disagree": 2, "too_close_to_tell": 1}, "mean_difference": 0.279, "mean_absolute_difference_as_percent_of_the_mean_size": 2.0, "mean_absolute_difference_in_changes_between_members_as_percent_of_their_mean_size": 17.3}}}, {"quantity": "the threshold at 0 K of dissociative attachment, with the electron on what remains, in eV", "methods_and_checks": ["A threshold is the least energy that an electron has to bring for the parts at rest, with no barrier or resonance calculated, and a negative one means that the step gives out energy. Single points in PySCF, in a triple-zeta basis with diffuse functions (quadruple zeta for CCSD(T)), on ωB97X-D3(BJ) structures, with a shared spin–orbit shift and, unless the value is vertical, zero-point energy. A member may never have been made. Each ion has the lowest form that any start reached. Other isomers weren't searched for, and may lie lower. Thresholds of attachment aren't checked against measurements."], "members": [{"member": "e⁻ + CrO2Cl2 → CrOCl2⁻ + O", "note": "ωB97M-V is 1.40 eV from CCSD(T) for this value, so the main value is unsure. CCSD(T) is unsure, since its triples move it by 2.36 eV for this value. Its own record has more doubts.", "ωB97M-V": 0.3, "PBE0-D3(BJ)": 0.63, "r²SCAN-D4": 2.08, "B2GP-PLYP-D3(BJ)": 3.1, "CCSD(T)": 1.7}, {"member": "e⁻ + MoO2Cl2 → MoOCl2⁻ + O", "note": "ωB97M-V is 0.48 eV from CCSD(T) for this value, so the main value is unsure. CCSD(T) is unsure, since its triples move it by 0.83 eV for this value.", "ωB97M-V": 3.54, "PBE0-D3(BJ)": 3.89, "r²SCAN-D4": 4.49, "B2GP-PLYP-D3(BJ)": 4.33, "CCSD(T)": 4.02}, {"member": "e⁻ + WO2Cl2 → WOCl2⁻ + O", "ωB97M-V": 4.83, "PBE0-D3(BJ)": 5.05, "r²SCAN-D4": 5.51, "B2GP-PLYP-D3(BJ)": 5.34, "CCSD(T)": 5.05}, {"member": "e⁻ + ReO2Cl2 → ReOCl2⁻ + O", "ωB97M-V": 3.46, "PBE0-D3(BJ)": 3.78, "r²SCAN-D4": 4.34, "B2GP-PLYP-D3(BJ)": 3.95, "CCSD(T)": 3.64}, {"member": "e⁻ + RuO2Cl2 → RuOCl2⁻ + O", "note": "ωB97M-V is 0.67 eV from CCSD(T) for this value, so the main value is unsure. CCSD(T) is unsure, since its triples move it by 1.07 eV for this value.", "ωB97M-V": 0.27, "PBE0-D3(BJ)": 0.65, "r²SCAN-D4": 1.45, "B2GP-PLYP-D3(BJ)": 1.38, "CCSD(T)": 0.94}, {"member": "e⁻ + OsO2Cl2 → OsOCl2⁻ + O", "note": "CCSD(T) is unsure, since its triples move it by 0.75 eV for this value.", "ωB97M-V": 2.05, "PBE0-D3(BJ)": 2.3, "r²SCAN-D4": 2.85, "B2GP-PLYP-D3(BJ)": 2.68, "CCSD(T)": 2.38}, {"member": "e⁻ + IrO2Cl2 → IrOCl2⁻ + O", "note": "ωB97M-V is 0.38 eV from CCSD(T) for this value, so the main value is unsure. CCSD(T) is unsure, since its triples move it by 0.87 eV for this value. Its own record has more doubts.", "ωB97M-V": 0.0, "PBE0-D3(BJ)": 0.35, "r²SCAN-D4": 1.0, "B2GP-PLYP-D3(BJ)": 0.36, "CCSD(T)": 0.38}, {"member": "e⁻ + SO2Cl2 → SOCl2⁻ + O", "ωB97M-V": 1.53, "PBE0-D3(BJ)": 1.49, "r²SCAN-D4": 1.5, "B2GP-PLYP-D3(BJ)": 1.39, "CCSD(T)": 1.59}, {"member": "e⁻ + SeO2Cl2 → SeOCl2⁻ + O", "ωB97M-V": -0.72, "PBE0-D3(BJ)": -0.7, "r²SCAN-D4": -0.6, "B2GP-PLYP-D3(BJ)": -0.69, "CCSD(T)": -0.43}, {"member": "e⁻ + TeO2Cl2 → TeOCl2⁻ + O", "note": "ωB97M-V is 0.37 eV from CCSD(T) for this value, so the main value is unsure.", "ωB97M-V": -0.87, "PBE0-D3(BJ)": -0.87, "r²SCAN-D4": -0.69, "B2GP-PLYP-D3(BJ)": -0.79, "CCSD(T)": -0.49}], "agreement": {"margin": 0.05, "all methods": {"on_each_member's_sign": {"agree": 9, "disagree": 0, "too_close_to_tell": 1}, "on_each_pair's_order": {"agree": 41, "disagree": 2, "too_close_to_tell": 2}}, "PBE0-D3(BJ) against ωB97M-V": {"on_each_member's_sign": {"agree": 9, "disagree": 0, "too_close_to_tell": 1}, "on_each_pair's_order": {"agree": 44, "disagree": 0, "too_close_to_tell": 1}, "mean_difference": 0.218, "mean_absolute_difference_as_percent_of_the_mean_size": 12.9, "mean_absolute_difference_in_changes_between_members_as_percent_of_their_mean_size": 7.9}, "r²SCAN-D4 against ωB97M-V": {"on_each_member's_sign": {"agree": 9, "disagree": 0, "too_close_to_tell": 1}, "on_each_pair's_order": {"agree": 42, "disagree": 1, "too_close_to_tell": 2}, "mean_difference": 0.754, "mean_absolute_difference_as_percent_of_the_mean_size": 43.3, "mean_absolute_difference_in_changes_between_members_as_percent_of_their_mean_size": 27.3}, "B2GP-PLYP-D3(BJ) against ωB97M-V": {"on_each_member's_sign": {"agree": 9, "disagree": 0, "too_close_to_tell": 1}, "on_each_pair's_order": {"agree": 41, "disagree": 2, "too_close_to_tell": 2}, "mean_difference": 0.666, "mean_absolute_difference_as_percent_of_the_mean_size": 39.5, "mean_absolute_difference_in_changes_between_members_as_percent_of_their_mean_size": 36.6}, "CCSD(T) against ωB97M-V": {"on_each_member's_sign": {"agree": 9, "disagree": 0, "too_close_to_tell": 1}, "on_each_pair's_order": {"agree": 43, "disagree": 1, "too_close_to_tell": 1}, "mean_difference": 0.439, "mean_absolute_difference_as_percent_of_the_mean_size": 25.0, "mean_absolute_difference_in_changes_between_members_as_percent_of_their_mean_size": 16.3}}}]}